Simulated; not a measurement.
{"formula": "Ca11Si4O18S", "space_group": "I4/mmm", "property": "surface energy and band edges", "of": {"face": "(1 1 0)", "terminations": ["half a plane of Ca, with 2 O at 0.29 Å beneath it as cut", "half a plane of Ca, with 2 O at 0.49 Å beneath it as cut"]}, "method": {"name": "r²SCAN on a slab", "program": "dft"}, "notes": ["The cut leaves half of one plane on each side, and a face that ends in a whole plane can have very different values.", "The cut breaks 21.5 Ca–O (2.29 to 2.65 Å) and 3.1 Ca–S (3.14 Å) bonds per nm², for the two new faces together.", "The slab's two sides differ, so its energy and stress are their means, and any pair of numbers is in the order of the terminations.", "The slab is bare and stoichiometric. A learned potential (PET-OMat) chose its cut and starting positions, from which r²SCAN relaxed it, with its middle held.", "The remaining notes are on the crystal's structure and ground state.", "A measured crystal that otherwise matches it is reported with a distortion to a lower symmetry, which the calculated one lacks.", "The gap in r²SCAN is typically 20 to 30% too narrow, by our tests."], "caution": "Some of these results are doubtful; see the notes after them.", "structure": {"cell": {"a": 10.425, "c": 8.829}, "sites": [["Ca", "2a", 0, 0, 0], ["Ca", "4c", 0, 0.5, 0], ["Ca", "16n", 0, 0.2492, 0.3011], ["Si", "8h", 0.2107, 0.2107, 0], ["O", "4d", 0, 0.5, 0.25], ["O", "16l", 0.1813, 0.3642, 0], ["O", "16m", 0.1446, 0.1446, 0.149], ["S", "2b", 0, 0, 0.5]], "relaxed_in": "r²SCAN", "starting_structure": "a measured one from the Crystallography Open Database", "slab": {"atoms": 102, "thickness_A": 22.1, "surface_cell": {"a": 8.59, "b": 8.59, "gamma": 118.2}}}, "values": {"mean_surface_energy_J_per_m2": null, "ionisation_energy_eV": null, "electron_affinity_eV": null}, "ground_state": {"method": "r²SCAN", "program": "dft", "energy_above_hull_meV_per_atom": 21, "magnetic_order": "none"}, "notes_on_the_results": {"notes": ["More than 3.5 Å below the face, neighbouring atoms move 0.7 Å against each other as the slab relaxes, so it may no longer be a piece of this crystal. So its figures are unreliable, and none is given as a value.", "The remaining notes are on the crystal's structure and ground state.", "The crystal's relaxation began in space group I-4m2 with 34 atoms in the primitive cell, and ended within 0.03 Å of the higher symmetry of space group I4/mmm."], "on_the_method": {"known_error": "None applies, since it gives no value."}}, "run_times": {"this_property": ["The learned potential PET-OMat, first guess at the structure, which DFT may not use (34 atoms): 11 s on 4 vCPUs (Intel Xeon).", "The learned potential PET-OMat, screening and relaxations of candidate slabs, 5 runs: from 11 s (at most 128 atoms) to 19 min (at most 200 atoms, 6 faces) on 16 vCPUs (AMD EPYC), summing to 41 min.", "r²SCAN single point, 12 runs: from 14 s (68 atoms, 4 k-points, cell with vacuum) to 2.3 min (204 atoms, 4 k-points, cell with vacuum) on 16 vCPUs (AMD EPYC), summing to 11 min.", "r²SCAN single point, 2 runs (34 atoms, 36 k-points): 21 to 22 s each on 4 vCPUs (AMD EPYC).", "r²SCAN relaxation in a fixed cell, 8 runs (4 k-points, cell with vacuum): from 29 s (68 atoms, 6 steps) to 3.5 min (204 atoms, 8 steps) on 16 vCPUs, summing to 15 min.", "r²SCAN single point with band energies, 4 runs (cell with vacuum): from 2.1 min (102 atoms, 9 k-points, bands at 13 k-points) to 6.5 min (204 atoms, 4 k-points, bands at 14 k-points) on 16 vCPUs (AMD EPYC), summing to 16 min.", "r²SCAN single point with band energies (34 atoms, 3×3×3 k-mesh, bands at 1 k-point): 12 s on 4 vCPUs (AMD EPYC).", "HSE06 single point with band energies (34 atoms, 3×3×3 k-mesh, bands at 1 k-point): 42 s on 16 vCPUs (AMD EPYC).", "HSE06 single point (68 atoms, 4 k-points, cell with vacuum): 81 s on 16 vCPUs (AMD EPYC).", "Together these used 23 vCPU-hours.", "These runs were for 4 cuts of its faces together."]}}